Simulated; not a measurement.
{"subject": "Diffusion of one Ni adatom on bare C54-TiSi₂(001)", "series": ["Adatoms on bare C54-TiSi₂(001), in which the adatom changes", "Ni adatoms on bare faces of compounds and semiconductors, in which the substrate changes"], "substrate": "The cell has Ti₃₂Si₆₄ and one adatom, in 12.55 × 12.62 Å at 98°, and is 22.0 Å high. The slab was cut from the bulk crystal, with 4 atomic layers. The lowest 2 are held at the bulk's places. Its lattice constants are r²SCAN+rVV10's. This four-layer slab takes a slight (2×1) distortion, which is calculated and not a measured one. This clean face is only metastable. The clean slab was relaxed in each semilocal method, also from one random shake, which found nothing lower by over 0.02 eV.", "method": {"r²SCAN+rVV10": "Plane-wave PAW in the DFT code, with a cutoff of 510 eV (the middle of a smooth one), 3 × 3 k-points centred on Γ, Gaussian smearing of 0.15 eV extrapolated to zero, and a dipole correction. Spin is collinear, with a free moment. Each site and saddle is converged to 0.03 eV/Å on DFT's own forces, and each saddle's DFT curvature along its path is negative or nearly zero, unless a doubt says otherwise. Forces had an SCF tolerance of 1e-6 eV an atom, which is looser than the default. Each energy had the default, and the program's search for lower electronic states.", "rev-vdW-DF2": "Converged in the same way in the same cell, with a cutoff of 420 eV. r²SCAN+rVV10's points didn't give its barriers, so it had a search of its own, from those paths.", "RPBE": "Converged in the same way in the same cell, with a cutoff of 420 eV. r²SCAN+rVV10's points didn't give its barriers, so it had a search of its own, from those paths.", "search": "The learned potential PET-OMat-S v1.0.0, corrected to this case's 252 r²SCAN+rVV10 points, proposed the structures. From 14 unlike places it found 17 sites and traced 59 paths between sites. Exchange with the surface's atoms isn't covered. Every energy here is DFT's, but which sites a saddle joins, and the stability of each point in other directions, rest on that corrected potential.", "left_out": "The energies have no zero-point or thermal part, and no spin–orbit coupling. The cell is neutral, and the surface has no defects but those named."}, "known_errors": ["Against 87 measured barriers on flat faces, mostly of metals, r²SCAN+rVV10's median error is 26% (0.08 eV), more often too high than too low, which misses our mark of 20%. Between cases that share an adatom or a substrate and differ by over 0.1 eV, it has the right order in 169 of 186 pairs, with a mean error of 47% of the mean difference. The measurements have errors too, and those of different laboratories sometimes differ severalfold. Only 9 of them aren't on metals (Ge(001), Si(001), TiO2(110), graphene), and there the median error is 31% (0.09 eV), or 26% in PBEsol.", "Against 26 measured adsorption energies of metal atoms, nearly all on metals, r²SCAN+rVV10's median error is 26% (0.53 eV; always guessing the measured median gives 15%), and it binds too strongly in 21. That misses our mark of 10%.", "A harder search from other starts, begun on another potential, was made for 19 random cases of this sort (4 slower ones, on the less symmetric faces above all, had not ended, and may do worse). It changed 1 of 18 barriers by over 0.03 eV (+0.12 eV), and 3 more had a value in only one of the searches. Rearranged structures are only met by chance, and it met one over 0.1 eV below the usual search's lowest in 4 of those cases. In one its lowest site was 0.1 eV (3%) lower.", "Thicker or wider slabs of this sort weren't tried with an adatom."], "meanings": "An adsorption energy is from the clean slab and the free atom, and is negative where the atom binds. A barrier for hopping is the highest saddle on the lowest route that was found from the adatom's lowest site to a copy of it, less that site's energy. A structure counts as rearranged, and not as a site, if an atom of the slab has left its place, or if the adatom lies over 2 Å below where it would touch the slab from above (by covalent radii).", "doubts": ["Some of these results are doubtful; see the notes after them."], "energies_eV": {"barrier for hopping, in the easiest direction": {"r²SCAN+rVV10": 1.279}, "barrier for hopping, in any other direction": {"r²SCAN+rVV10": 1.297}, "adsorption energy": {"r²SCAN+rVV10": -5.553, "rev-vdW-DF2": -5.319, "RPBE": -4.011}, "adsorption energy in the rearranged structure": {"r²SCAN+rVV10": -7.228}}, "not_found": ["rev-vdW-DF2 has no barrier for hopping in the easiest direction, as the paths that were tried lead down into a rearranged structure.", "The barrier for hopping in the easiest direction isn't given in RPBE, as RPBE's lowest route runs below the site from which it starts, by 0.29 eV on the corrected potential, so the atom may be trapped on the way. That route's top lies 0.34 eV above the site.", "The barrier for hopping in any other direction isn't given in RPBE, as RPBE's lowest route runs below the site from which it starts, by 0.36 eV on the corrected potential, so the atom may be trapped on the way. That route's top lies 0.34 eV above the site."], "agreement_between_methods": ["The adsorption energy spans 1.542 eV among these 3 methods, or 31% of their mean size.", "They agree on the sign of each energy that more than one of them gives."], "routes_in_r²SCAN+rVV10": {"barrier for hopping, in the easiest direction": "On the corrected potential the route has 5 moves, of 2.5, 1.6, 2.3, 2.2 and 1.6 Å, and advances by (3.6, -3.1) Å.", "barrier for hopping, in any other direction": "On the corrected potential the route has 9 moves, of 1.6, 0.4, 0.0, 2.2, 2.1, 0.0, 0.4, 1.6 and 2.5 Å, and advances by (5.4, 6.2) Å. A move of under 0.3 Å is the surface's own rearrangement, such as a dimer's flip. At its highest saddle it is mostly the surface's atoms that move."}, "sites_and_saddles_in_r²SCAN+rVV10": {"lowest site": {"nearest_neighbours_A": "1 Si at 2.21, 1 Si at 2.24, 1 Si at 2.36, 1 Ti at 2.49, 1 Si at 2.53, 1 Si at 2.79, 1 Ti at 2.90", "height_over_the_clean_slab's_outermost_atom_A": -0.1, "most_displaced_atom_of_the_slab": "Si, by 1.35 Å, with its neighbours 1 Ni at 2.21, 1 Si at 2.41, 1 Si at 2.45, 1 Si at 2.51, 1 Si at 2.52, 1 Ti at 2.52, 1 Ti at 2.53, 1 Ti at 2.98 Å", "adatom's_Bader_charge_e": -0.55, "adatom's_Hirshfeld_moment_muB": 0.0, "change_in_the_work_function_eV": 0.32, "atoms_around_the_adatom_A": "Ni 0.00 0.00 0.00; Si 2.19 -0.30 -0.07; Si -1.19 -1.88 0.25; Si -0.59 2.29 0.05; Ti 0.48 1.19 -2.13; Si -1.39 -0.81 -1.96; Si 1.19 -1.43 -2.08; Ti -2.80 0.78 -0.06; Ti 2.28 2.22 -0.05; Ti 1.68 -2.77 0.06; Si -2.21 1.71 -2.21; Si 3.09 0.78 -2.16; Ti -0.46 -3.51 -2.00; Si -3.62 -1.88 0.02"}, "saddle of the hop in the easiest direction": {"energy_over_the_lowest_site_eV": 1.279, "nearest_neighbours_A": "1 Si at 2.15, 1 Si at 2.21, 1 Ti at 2.44", "height_over_the_clean_slab's_outermost_atom_A": 1.32, "most_displaced_atom_of_the_slab": "Si, by 0.48 Å", "adatom's_Bader_charge_e": -0.72, "adatom's_Hirshfeld_moment_muB": 0.0, "change_in_the_work_function_eV": 0.04, "adatom's_rough_share_of_the_motion_along_the_path": 0.31, "atoms_around_the_adatom_A": "Ni 0.00 0.00 0.00; Si 1.53 0.57 -1.40; Si -0.95 -1.50 -1.31; Ti -1.70 1.06 -1.39; Si 0.33 2.73 -1.12; Ti 1.87 -2.08 -1.42; Si -1.13 -0.30 -3.49; Si 1.46 -0.77 -3.53; Si -3.42 -1.38 -1.41; Ti 0.65 1.78 -3.51; Si 3.89 -0.19 -1.29"}, "saddle of the hop in another direction": {"energy_over_the_lowest_site_eV": 1.297, "nearest_neighbours_A": "2 Si at 2.18, 1 Ti at 2.56, 1 Ti at 2.67", "height_over_the_clean_slab's_outermost_atom_A": 1.32, "most_displaced_atom_of_the_slab": "Si, by 1.07 Å, with its neighbours 1 Si at 2.39, 1 Si at 2.44, 1 Si at 2.48, 1 Ti at 2.50, 1 Ti at 2.57, 1 Ti at 2.79 Å", "adatom's_Bader_charge_e": -0.76, "adatom's_Hirshfeld_moment_muB": 0.0, "change_in_the_work_function_eV": 0.05, "adatom's_rough_share_of_the_motion_along_the_path": 0.0, "atoms_around_the_adatom_A": "Ni 0.00 0.00 0.00; Si -1.29 -1.04 -1.42; Si 1.29 1.36 -1.12; Ti -1.42 1.64 -1.37; Ti 1.72 -1.45 -1.44; Si -1.06 0.24 -3.49; Si 1.55 -0.22 -3.55; Si 0.38 3.63 -1.32; Si 3.64 0.55 -1.45; Si 0.40 -3.87 -1.41"}, "other site 1": {"energy_over_the_lowest_site_eV": 1.054, "nearest_neighbours_A": "2 Si at 2.16, 1 Ti at 2.69, 1 Ti at 2.74", "height_over_the_clean_slab's_outermost_atom_A": 1.42, "most_displaced_atom_of_the_slab": "Si, by 0.67 Å", "adatom's_Bader_charge_e": -0.79, "adatom's_Hirshfeld_moment_muB": 0.0, "change_in_the_work_function_eV": 0.01, "atoms_around_the_adatom_A": "Ni 0.00 0.00 0.00; Si -1.68 0.47 -1.28; Si 1.66 -0.54 -1.27; Ti 0.45 2.17 -1.51; Ti -0.47 -2.24 -1.51; Si 0.94 0.95 -3.61; Si 3.18 1.57 -1.51; Si -0.95 -1.01 -3.61; Si -3.20 -1.63 -1.51; Si -2.38 2.82 -1.46; Si 2.37 -2.88 -1.46"}, "rearranged structure": {"energy_over_the_lowest_site_eV": -1.674, "place": "beneath the surface", "nearest_neighbours_A": "1 Si at 2.25, 1 Si at 2.28, 1 Si at 2.32, 2 Si at 2.34, 1 Si at 2.51, 1 Ti at 2.71, 1 Ti at 2.80, 1 Ti at 2.85, 1 Ti at 2.90", "height_over_the_clean_slab's_outermost_atom_A": -0.44, "most_displaced_atom_of_the_slab": "Ti, by 1.98 Å, with its neighbours 1 Si at 2.48, 1 Si at 2.55, 1 Si at 2.61, 1 Si at 2.62, 1 Si at 2.70, 1 Ti at 2.74, 1 Si at 3.01, 1 Ti at 3.03 Å", "adatom's_Bader_charge_e": -0.83, "adatom's_Hirshfeld_moment_muB": 0.0, "change_in_the_work_function_eV": 0.46, "atoms_around_the_adatom_A": "Ni 0.00 0.00 0.00; Si -1.31 0.34 -1.79; Si -0.47 -1.86 1.23; Si 1.42 -0.39 -1.80; Si 0.36 1.87 1.36; Si 2.19 0.76 0.33; Si -2.40 -0.69 0.28; Ti 2.04 -1.74 0.40; Ti -2.08 1.84 0.33; Ti 0.57 2.27 -1.62; Ti -0.37 -2.35 -1.66; Si 0.20 -3.86 0.34; Si -0.01 3.89 0.34; Si -2.16 2.84 -1.85; Si -3.13 -1.87 -1.73; Si -0.37 1.26 -3.90; Si 3.32 1.75 -1.71; Si 0.59 -1.36 -3.90; Si 2.37 -2.96 -1.77; Ti -2.61 -3.26 0.42"}}, "in_the_other_searches": {"rev-vdW-DF2": {"lowest site": {"nearest_neighbours_A": "1 Si at 2.22, 1 Si at 2.27, 1 Si at 2.34, 1 Ti at 2.52, 1 Si at 2.60, 1 Si at 2.87, 1 Ti at 2.88", "size_of_the_adatom's_moment_muB": 0.0}}, "RPBE": {"lowest site": {"nearest_neighbours_A": "2 Si at 2.20, 2 Ti at 2.77", "size_of_the_adatom's_moment_muB": 0.0}, "saddle of the easiest hop": {"nearest_neighbours_A": "1 Si at 2.15, 1 Si at 2.35, 1 Ti at 2.35", "size_of_the_adatom's_moment_muB": 0.0}}}, "clean_surface": {"work_function_eV": {"r²SCAN+rVV10": 3.84, "rev-vdW-DF2": 4.03, "RPBE": 3.66}, "top_layer's_d_band_centre_from_the_Fermi_level_eV": {"r²SCAN+rVV10": {"Ti": 1.0}}}, "free_atom": {"moment_muB": {"r²SCAN+rVV10": 2.0, "rev-vdW-DF2": 2.0, "RPBE": 2.0}}, "notes_on_the_results": {"doubts": ["The search in r²SCAN+rVV10 ended with a site or path that DFT hadn't converged and that might change a barrier.", "In r²SCAN+rVV10 the routes are those of an earlier round of the search. The last round's corrected potential lost one of them, or put its site or top at a point that DFT hadn't converged, within 0.1 eV.", "r²SCAN+rVV10 converged on a lower saddle than the one given, which the search's last paths don't include, so it may have missed a lower route.", "The search met a structure in which the atom has gone beneath the surface, or displaced or reacted with its atoms, and which is 1.67 eV lower in r²SCAN+rVV10, 1.45 eV lower in rev-vdW-DF2 and 1.66 eV lower in RPBE. So any barriers are those of a metastable adatom, and the barrier to that structure, which wasn't calculated, may be lower.", "In r²SCAN+rVV10 a path between sites that is lower than the hop leads down into a rearranged structure, on the corrected potential. It wasn't counted as a hop, so the atom may well sink or react before it hops, and no rates are given.", "At the lowest site the atom lies within the top layers, with six or more of their atoms around it, so it is no ordinary adatom.", "At the other site 1 an atom far from the adatom has moved by 0.4 Å, so its energy probably depends on the cell's size.", "For the free atom, the program warned in rev-vdW-DF2 of unfinished search."]}, "run_times": ["r²SCAN+rVV10 relaxation of a clean slab (96 atoms): 609 s on 16 vCPUs (AMD EPYC).", "search for sites and paths on the learned potential PET-OMat-S v1.0.0 (97 atoms): 263 s on 8 vCPUs (AMD EPYC).", "r²SCAN+rVV10 single points that steer the search in the DFT code, 60 runs (97 atoms): 14 to 49 s each on one H100.", "search for sites and paths on the learned potential PET-OMat-S v1.0.0, corrected to the DFT points so far, 7 runs (97 atoms): 459 to 1,831 s each on 8 vCPUs (AMD EPYC, Intel Xeon).", "r²SCAN+rVV10 points that settle a minimum, and its search for lower states, in the DFT code, 5 runs (97 atoms): 59 to 106 s each on one H100.", "r²SCAN+rVV10 points that settle a saddle, and its search for lower states, in the DFT code, 25 runs (97 atoms): 59 to 175 s each on one H100.", "search for sites and paths on the learned potential PET-OMat-S v1.0.0, corrected to the DFT points so far, 17 runs (97 atoms): 464 to 2,809 s each on 16 vCPUs (AMD EPYC, Intel Xeon).", "r²SCAN+rVV10 single point of a clean slab, with the search for lower states, in the DFT code (96 atoms): 41 s on one H100.", "r²SCAN+rVV10 states of a free atom in the DFT code (1 atoms): 150 s on 8 vCPUs (AMD EPYC).", "rev-vdW-DF2 relaxation of a clean slab, 2 runs (96 atoms): 63 to 347 s each on 16 vCPUs (AMD EPYC).", "rev-vdW-DF2 single point of a clean slab, with the search for lower states, in the DFT code (96 atoms): 359 s on 16 vCPUs (AMD EPYC).", "rev-vdW-DF2 states of a free atom in the DFT code (1 atoms): 288 s on 8 vCPUs (AMD EPYC).", "rev-vdW-DF2 points that settle a minimum, and its search for lower states, in the DFT code, 2 runs (97 atoms): 33 to 62 s each on one H100.", "rev-vdW-DF2 points that settle a saddle, and its search for lower states, in the DFT code, 15 runs (97 atoms): 41 to 84 s each on one H100.", "rev-vdW-DF2 single points that steer the search in the DFT code, 14 runs (97 atoms): 11 to 29 s each on one H100.", "RPBE relaxation of a clean slab, 2 runs (96 atoms): 68 to 355 s each on 16 vCPUs (AMD EPYC).", "RPBE single point of a clean slab, with the search for lower states, in the DFT code (96 atoms): 402 s on 16 vCPUs (AMD EPYC).", "RPBE states of a free atom in the DFT code (1 atoms): 18 s on 8 vCPUs (AMD EPYC).", "RPBE points that settle a minimum, and its search for lower states, in the DFT code, 6 runs (97 atoms): 32 to 105 s each on one H100.", "RPBE points that settle a saddle, and its search for lower states, in the DFT code, 11 runs (97 atoms): 34 to 73 s each on one H100.", "RPBE single points that steer the search in the DFT code, 12 runs (97 atoms): 9 to 24 s each on one H100."]}